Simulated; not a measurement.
{"formula": "Co2Pt2GeSi", "space_group": "P4mm", "property": "optical response and colour of a metal", "method": {"name": "r²SCAN", "program": "dft", "known_error": "In our tests on 21 metals, its reflectance near 633 nm missed the measured one by 4 percentage points in the median, but by 19 to 28 in copper, TiN and AuAl₂, and in an earlier test by 38 in VN."}, "notes": ["The spectrum is that of independent particles, without local fields or spin–orbit coupling. The free electrons' damping isn't calculated, but taken as 0.1 eV. The transitions between bands are smeared by 0.1 eV, and their lifetimes, which would smooth peaks and dips, are left out.", "A reflectance is a flat surface's at normal incidence, and the colour is that of its mirror reflection in daylight. They and ε are means over polarisations. The film is free-standing and has that mean ε, and the sunlight is AM1.5G. The sphere is far smaller than the wavelength, and a value for a range is a mean over photon energy. The dip is the lowest clear local minimum from 390 to 750 nm, and its place is only rough.", "These are the figures of the magnetic order that is given, and can change much with that order. The plasma energy and colour can be far off if the moments are false.", "The lowest plasmon is taken as the first energy at which ε₁ rises through zero with an ε₂ under 2, or under 5 if that zero is sharp. The strongest peak of energy loss can lie far higher. Over 8 eV ε₁ often grazes zero, so the plasmon can be many eV wide, and another zero could have counted. Its energy hasn't been tested against measurement.", "The remaining notes are on the crystal's structure and ground state.", "r²SCAN puts the magnetic metals Cr, Fe and Co too low in energy beside many of their compounds, so one that has been made can seem unstable, most of all where that element is among its competing phases.", "r²SCAN can give a metal moments that are too large, or that the real one lacks, and can choose the wrong order."], "caution": "The crystal's structure or ground state is in some doubt; see the notes after the results.", "structure": {"cell": {"a": 3.592, "c": 6.123}, "sites": [["Co", "2c", 0.5, 0, 0], ["Pt", "1a", 0, 0, 0.3408], ["Pt", "1b", 0.5, 0.5, 0.6141], ["Ge", "1a", 0, 0, 0.744], ["Si", "1b", 0.5, 0.5, 0.2305]], "relaxed_in": "r²SCAN", "starting_structure": "a calculated one from the Open Quantum Materials Database"}, "values": {"unscreened_plasma_energy_of_free_electrons_eV": 3.36, "least_unscreened_plasma_energy_over_polarisations_eV": 2.96, "polarisation_of_plasmon_and_onset": "across c", "lowest_plasmon_eV": 20.22, "interband_onset_eV": null, "reflectance_percent": {"450 nm": 49, "550 nm": 53, "633 nm": 49, "650 nm": 49}, "permittivity_at_633_nm": {"ε1": 7.8, "ε2": 19}, "dip_in_reflectance": {"wavelength_nm": 660, "reflectance_percent": 49}, "interband_ε2": {"0.5 eV": 33, "0.75 eV": 27, "1 eV": 31, "1.25 eV": 31, "1.5 eV": 26, "2 eV": 19, "3 eV": 15, "5 eV": 11}, "colour_CIELAB": {"L*": 77, "a*": -3, "b*": 3, "C*": 4}, "sunlight_absorbed_by_an_opaque_piece_percent": 47, "daylight_through_a_10_nm_film_percent": 22, "width_of_hyperbolic_range_eV": 0.0, "absorption_of_a_small_sphere_in_water_um2_per_um3": {"400 to 700 nm": 13, "700 to 1350 nm": 5.0}, "mean_interband_ε2_from_800_to_2500_nm": 30}, "ground_state": {"method": "r²SCAN", "program": "dft", "energy_above_hull_meV_per_atom": 119, "magnetic_order": "ferromagnetic", "kind_of_order_is_decided_in_this_method": false}, "notes_on_the_results": {"notes": ["The free electrons' plasma energy is 3.36 eV (3.5 across c and 3.0 along c). The plasmon is given for light polarised across c, where the crystal conducts best. That polarisation's ε₁ first rises through zero at 0.75 eV, but with an ε₂ of 31 that is too damped to count as a plasmon. The lowest zero that is sharp, or has little loss, is the plasmon at 20.22 eV.", "Up to 8 eV, the mean ε₂ of the transitions between bands has a local peak of 31 at 1.2 eV. For light polarised across c, the ε₂ of the transitions between bands is already over 1 at 0.3 eV, the lowest energy that is looked at, so no onset is given. A clear window, in which it stays under 1 just above the plasmon, is looked for only where the plasmon lies under 5 eV.", "At 633 nm, by axis, ε is 12 + 16i across c and −1.1 + 23i along c. Depending on the polarisation, it reflects 45% across c and 57% along c, a contrast of 12 points.", "The absorption of a small sphere of it in water has no strong, clear peak between 0.5 and 5 eV, but rises to 42 μm² per μm³ by 5 eV. The sphere's plasmon needs ε₁ near −3.5 and a small ε₂.", "From 1.51 eV to 2.93 eV, ε₁ is negative for one polarisation and positive for another, and that is the widest of several such stretches. But to count as hyperbolic it has to be larger in size than ε₂ in both, and no such range is 0.05 eV wide. Within that stretch it comes nearest at 2.40 eV, where ε is 6.0 + 20i across c and −4.0 + 16i along c.", "The remaining notes are on the crystal's structure and ground state.", "The magnetic order is undecided, since the lowest states are too close to rank with confidence."]}, "run_times": {"this_property": ["r²SCAN single point with independent-particle optics (6 atoms, 1,152 k-points, 92 bands, k·p interpolation between the k-points, spin-polarised): 2.8 min on 4 vCPUs (AMD EPYC)."]}}